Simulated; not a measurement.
{"formula": "CeNi4B", "space_group": "P6/mmm", "property": "electric field gradients and quadrupole couplings", "method": {"name": "r²SCAN", "program": "our DFT code", "known_error": "In our tests on 74 crystals, none a known magnet or with a U, 83 quadrupole couplings lay typically 10% from the measured ones, but small ones can be far off, and in four salts with nearly degenerate d orbitals Fe's Mössbauer splittings were mostly 1.6 to 3 times too large."}, "notes": ["The gradients are for atoms at rest. Vzz is the tensor's principal value of largest size. A coupling is the size of eQVzz/h, for the isotope's tabulated quadrupole moment Q (Stone, IAEA, INDC(NDS)-0833, 2021). A site's number counts its element's sites in the structure's order.", "Spin–orbit coupling is left out, which can move the gradients at and beside Ce. In our tests it moved some heavy elements' by next to nothing, and Bi's in Bi₂Se₃ by over half.", "The gradients are those of the magnetic state, whose order, uneven filling of the orbitals or slight distortion can give a site a gradient or an asymmetry that the structure's symmetry forbids. Where it makes a site's atoms differ, the largest is given. An NQR line leaves out the hyperfine field of that order, which would split it.", "The remaining notes are on the crystal's structure and ground state.", "A real form can lie above another if it is made at high pressure or temperature. DFT can also misrank two forms, as r²SCAN puts rutile above anatase, and hcp Co above bcc.", "r²SCAN leaves the 4f electron of trivalent Ce at the Fermi level, which can make an insulator a metal. A partly filled 4f shell has several states in r²SCAN, and a calculation can end in one that is up to 0.1 eV per atom above the lowest."], "caution": "Some of these results are doubtful; see the notes after them.", "structure": {"cell": {"a": 4.957, "c": 6.965}, "sites": [["Ce", "1a", 0, 0, 0], ["Ce", "1b", 0, 0, 0.5], ["Ni", "2c", "1/3", "2/3", 0], ["Ni", "6i", 0.5, 0, 0.2913], ["B", "2d", "1/3", "2/3", 0.5]], "relaxed_in": "r²SCAN", "starting_structure": "a calculated one from the Materials Project"}, "values": {"sites": {"Ce1": {"Vzz_1e21_V_per_m2": null}, "Ce2": {"Vzz_1e21_V_per_m2": null}, "Ni1": {"Vzz_1e21_V_per_m2": -2.35, "asymmetry": 0.0, "isotope": "61Ni", "quadrupole_coupling_size_MHz": 9.19, "highest_NQR_line_MHz": 4.59}, "Ni2": {"Vzz_1e21_V_per_m2": -3.22, "asymmetry": 0.98, "isotope": "61Ni", "quadrupole_coupling_size_MHz": 12.6, "highest_NQR_line_MHz": 7.26}, "B": {"Vzz_1e21_V_per_m2": -0.48, "asymmetry": 0.0, "Vzz_axis": "along c", "isotope": "11B", "quadrupole_coupling_size_MHz": 0.468, "highest_NQR_line_MHz": 0.234}}}, "ground_state": {"method": "r²SCAN", "program": "our DFT code", "energy_above_hull_meV_per_atom": 8, "magnetic_order": "antiferromagnetic", "kind_of_order_is_decided_in_this_method": false}, "notes_on_the_results": {"notes": ["In 10²¹ V/m², Vzz comes out as +13.5 (asymmetry 0.00) at Ce1 and +28.1 (asymmetry 0.00) at Ce2. That isn't given as a value, since the f shell may be partly filled, and this calculation can't be relied on for which of its orbitals are filled.", "By Löwdin's projections, B's p orbital along the axis of Vzz holds 1.01 electrons, and the two across it 0.89 each on average. These counts move charge from anions to cations, so they compare only between sites with like neighbours, and to about 0.03 electron. In our tests an imbalance of under 0.2 electron followed the gradient poorly.", "The gradient at Ni1 and Ni2 is less sure than the known error says. In our repeats of gradients over 0.3 × 10²¹ V/m² that passed our other checks, our DFT code's and VASP's sizes differed by over a quarter at 17 of 48 sites of Ni and 12 of 44 of Ir, against 4% of all others.", "At Ni1 and Ni2, a coarser mesh of k-points may change the gradient by up to a quarter, or by 0.04 × 10²¹ V/m² where it is small.", "Where the asymmetry is near 1, Vzz's sign and axis say little.", "The remaining notes are on the crystal's structure and ground state.", "The crystal lies 8 meV per atom above another structure of this formula, one built by analogy with a form of NdNi₄B, in space group Imma.", "The magnetic order is undecided, since the lowest states are too close to rank with confidence. DFT often gives a metal weak moments that the real one lacks, so this one's may not be real."]}, "run_times": {"this_property": ["Our DFT code, r²SCAN single point with electric field gradients, 2 runs (24 atoms, spin-polarised): 55 s (400 k-points) and 99 s (845 k-points) on 16 vCPUs (AMD EPYC).", "Our DFT code, r²SCAN single point (24 atoms, 400 k-points, spin-polarised): 71 s on 16 vCPUs (AMD EPYC).", "Together these used 60 vCPU-minutes."]}}